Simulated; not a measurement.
{"series": "Hf0.5Zr0.5O2 with 3 X on cation sites, in a cell of 32 formula units, stress-free", "what_changes": "the element X", "about": "These values are gathered from the members' own records, and the series may have further members that aren't given here. A pair of members is compared in the methods that have both. The methods disagree on it if two put it in opposite orders, each by more than any stated margin, and it's otherwise too close to tell if one is within that margin. Signs are counted likewise. A percentage is null where the mean size is within the margin. Agreement between methods doesn't show that they're right.", "quantities": [{"quantity": "the monoclinic (P2₁/c) phase's energy over the polar phase's, in meV per formula unit", "methods_and_checks": ["DFT, from structures that the learned potential PET-MAD proposed. Each semilocal functional has its own relaxations, and any other method is a single point on those of r²SCAN+rVV10. The nearest checks against measurements follow, for r²SCAN+rVV10. The tetragonal phase's energy over the monoclinic's at 0 K, against the heats of that change in hot HfO2 and ZrO2: 28% too high on 2 values (mark 30%); the change is 98% off. This missed our marks. Whether the dopants with which one lab found a high remanent polarisation (Y, La, Sr, Ba, Nd, Sm and Er) favour polar over monoclinic HfO2, at 6.25%, more than those with a low one (Al, Ga, In, Mg, Co and Ni): 42 of 42 pairs go the right way. This met our marks. The order within either group wasn't tested. Which way HfO2's phases move with more Y, Sr, Ba, Mg or Ce, against experiment: 5 of 6 go the right way. This met our marks. The wrong one is Mg's."], "members": [{"member": "Si", "note": "The polar phase isn't kept in r²SCAN. Its own record lists a doubt. The cell that is listed as the monoclinic phase is strongly distorted, and lies 39% of the way to the tetragonal phase.", "PBEsol": -53.0, "LDA": -37.4, "HSE06": -70.2}, {"member": "Ge", "r²SCAN+rVV10": -28.8, "r²SCAN": -42.8, "PBEsol": -44.2, "LDA": -33.0, "HSE06": -55.2}, {"member": "Ce", "r²SCAN+rVV10": -16.3, "r²SCAN": -34.0, "PBEsol": -35.2, "LDA": -20.8, "HSE06": -46.7}, {"member": "Ti", "r²SCAN+rVV10": -41.7, "r²SCAN": -56.0, "PBEsol": -60.1, "LDA": -49.3, "HSE06": -65.8}]}, {"quantity": "the tetragonal (P4₂/nmc) phase's energy over the polar phase's, in meV per formula unit", "methods_and_checks": ["DFT, from structures that the learned potential PET-MAD proposed. Each semilocal functional has its own relaxations, and any other method is a single point on those of r²SCAN+rVV10. The nearest checks against measurements follow, for r²SCAN+rVV10. The tetragonal phase's energy over the monoclinic's at 0 K, against the heats of that change in hot HfO2 and ZrO2: 28% too high on 2 values (mark 30%); the change is 98% off. This missed our marks. Whether the dopants with which one lab found a high remanent polarisation (Y, La, Sr, Ba, Nd, Sm and Er) favour polar over monoclinic HfO2, at 6.25%, more than those with a low one (Al, Ga, In, Mg, Co and Ni): 42 of 42 pairs go the right way. This met our marks. The order within either group wasn't tested. Which way HfO2's phases move with more Y, Sr, Ba, Mg or Ce, against experiment: 5 of 6 go the right way. This met our marks. The wrong one is Mg's."], "members": [{"member": "Si", "note": "The polar phase isn't kept in r²SCAN. Its own record lists a doubt. The cell that is listed as tetragonal is so only on average. It has distorted with the cell's own period, and only 62% of the Hf and Zr that could have eight bonds keep them. An undistorted tetragonal phase would lie higher.", "r²SCAN+rVV10": -73.7, "PBEsol": -59.3, "LDA": -61.9, "HSE06": -72.2}, {"member": "Ge", "r²SCAN+rVV10": -17.8, "r²SCAN": -15.6, "PBEsol": -12.4, "LDA": -26.8, "HSE06": -18.9}, {"member": "Ce", "r²SCAN+rVV10": 31.3, "r²SCAN": 35.8, "PBEsol": 26.7, "LDA": 11.0, "HSE06": 34.9}, {"member": "Ti", "r²SCAN+rVV10": 28.6, "r²SCAN": 26.2, "PBEsol": 26.4, "LDA": 26.2, "HSE06": 22.9}], "agreement": {"margin": 2.0, "all methods": {"on_each_member's_sign": {"agree": 4, "disagree": 0}, "on_each_pair's_order": {"agree": 5, "disagree": 1}}, "PBEsol against r²SCAN+rVV10": {"on_each_member's_sign": {"agree": 4, "disagree": 0}, "on_each_pair's_order": {"agree": 5, "disagree": 0, "too_close_to_tell": 1}, "mean_difference": 3.25, "mean_absolute_difference_as_percent_of_the_mean_size": 17.6, "mean_absolute_difference_in_changes_between_members_as_percent_of_their_mean_size": 17.9}, "LDA against r²SCAN+rVV10": {"on_each_member's_sign": {"agree": 4, "disagree": 0}, "on_each_pair's_order": {"agree": 5, "disagree": 1}, "mean_difference": -4.97, "mean_absolute_difference_as_percent_of_the_mean_size": 28.7, "mean_absolute_difference_in_changes_between_members_as_percent_of_their_mean_size": 28.5}, "HSE06 against r²SCAN+rVV10": {"on_each_member's_sign": {"agree": 4, "disagree": 0}, "on_each_pair's_order": {"agree": 6, "disagree": 0}, "mean_difference": -0.425, "mean_absolute_difference_as_percent_of_the_mean_size": 7.9, "mean_absolute_difference_in_changes_between_members_as_percent_of_their_mean_size": 8.4}, "r²SCAN against r²SCAN+rVV10": {"on_each_member's_sign": {"agree": 3, "disagree": 0}, "on_each_pair's_order": {"agree": 3, "disagree": 0}, "mean_difference": 1.43, "mean_absolute_difference_as_percent_of_the_mean_size": 11.7, "mean_absolute_difference_in_changes_between_members_as_percent_of_their_mean_size": 14.1}}}, {"quantity": "the polar phase's gap, in eV", "methods_and_checks": ["DFT, from structures that the learned potential PET-MAD proposed. Each semilocal functional has its own relaxations, and any other method is a single point on those of r²SCAN+rVV10. The gap counts a defect's level. The nearest checks against measurements follow. The HSE06 gap, against a film of Hf0.5Zr0.5O2: 6% too high on 1 value (mark 10%). This met our marks."], "members": [{"member": "Si", "note": "The polar phase isn't kept in r²SCAN.", "r²SCAN+rVV10": 4.37, "PBEsol": 3.85, "LDA": 3.81, "HSE06": 5.51}, {"member": "Ge", "r²SCAN+rVV10": 4.48, "r²SCAN": 4.52, "PBEsol": 3.83, "LDA": 3.83, "HSE06": 5.63}, {"member": "Ce", "r²SCAN+rVV10": 2.34, "r²SCAN": 2.3, "PBEsol": 2.06, "LDA": 2.12, "HSE06": 3.95}, {"member": "Ti", "r²SCAN+rVV10": 3.42, "r²SCAN": 3.46, "PBEsol": 3.03, "LDA": 3.01, "HSE06": 4.7}], "agreement": {"margin": 0.03, "all methods": {"on_each_member's_sign": {"agree": 4, "disagree": 0}, "on_each_pair's_order": {"agree": 5, "disagree": 0, "too_close_to_tell": 1}}, "PBEsol against r²SCAN+rVV10": {"on_each_member's_sign": {"agree": 4, "disagree": 0}, "on_each_pair's_order": {"agree": 5, "disagree": 0, "too_close_to_tell": 1}, "mean_difference": -0.46, "mean_absolute_difference_as_percent_of_the_mean_size": 12.6, "mean_absolute_difference_in_changes_between_members_as_percent_of_their_mean_size": 16.8}, "LDA against r²SCAN+rVV10": {"on_each_member's_sign": {"agree": 4, "disagree": 0}, "on_each_pair's_order": {"agree": 5, "disagree": 0, "too_close_to_tell": 1}, "mean_difference": -0.46, "mean_absolute_difference_as_percent_of_the_mean_size": 12.6, "mean_absolute_difference_in_changes_between_members_as_percent_of_their_mean_size": 19.5}, "HSE06 against r²SCAN+rVV10": {"on_each_member's_sign": {"agree": 4, "disagree": 0}, "on_each_pair's_order": {"agree": 6, "disagree": 0}, "mean_difference": 1.29, "mean_absolute_difference_as_percent_of_the_mean_size": 35.5, "mean_absolute_difference_in_changes_between_members_as_percent_of_their_mean_size": 20.9}, "r²SCAN against r²SCAN+rVV10": {"on_each_member's_sign": {"agree": 3, "disagree": 0}, "on_each_pair's_order": {"agree": 3, "disagree": 0}, "mean_difference": 0.0133, "mean_absolute_difference_as_percent_of_the_mean_size": 1.2, "mean_absolute_difference_in_changes_between_members_as_percent_of_their_mean_size": 3.7}}}, {"quantity": "the barrier to uniform reversal by the tetragonal structure, in meV per formula unit", "methods_and_checks": ["DFT, from structures that the learned potential PET-MAD proposed. Each semilocal functional has its own relaxations, and any other method is a single point on those of r²SCAN+rVV10. A barrier is its top over the starting state, so it leaves out the larger climb from any lower structure on the way. Barriers have no measured values. The nearest checks against measurements follow, for r²SCAN+rVV10. The steepest slope of a uniform reversal's energy against its polarisation, on the route where it's least, against the coercive fields along c of (111) HfO2 films with Ce, Y or Zr: 7.7 times as large on 5 values (mark 50%). This missed our marks. Films switch by nuclei and moving walls."], "members": [{"member": "Si", "note": "No value, as the reversed state relaxed to a structure nearer to the tetragonal phase."}, {"member": "Ge", "r²SCAN+rVV10": 22.8, "r²SCAN": 21.0, "PBEsol": 23.8, "LDA": 28.6, "HSE06": 18.1}, {"member": "Ce", "r²SCAN+rVV10": 43.0, "r²SCAN": 42.9, "PBEsol": 39.5, "LDA": 36.6, "HSE06": 41.8}, {"member": "Ti", "r²SCAN+rVV10": 54.1, "r²SCAN": 51.5, "PBEsol": 54.7, "LDA": 53.0, "HSE06": 48.1}], "agreement": {"margin": 2.0, "all methods": {"on_each_member's_sign": {"agree": 3, "disagree": 0}, "on_each_pair's_order": {"agree": 3, "disagree": 0}}, "r²SCAN against r²SCAN+rVV10": {"on_each_member's_sign": {"agree": 3, "disagree": 0}, "on_each_pair's_order": {"agree": 3, "disagree": 0}, "mean_difference": -1.5, "mean_absolute_difference_as_percent_of_the_mean_size": 3.8, "mean_absolute_difference_in_changes_between_members_as_percent_of_their_mean_size": 8.0}, "PBEsol against r²SCAN+rVV10": {"on_each_member's_sign": {"agree": 3, "disagree": 0}, "on_each_pair's_order": {"agree": 3, "disagree": 0}, "mean_difference": -0.633, "mean_absolute_difference_as_percent_of_the_mean_size": 4.3, "mean_absolute_difference_in_changes_between_members_as_percent_of_their_mean_size": 14.4}, "LDA against r²SCAN+rVV10": {"on_each_member's_sign": {"agree": 3, "disagree": 0}, "on_each_pair's_order": {"agree": 3, "disagree": 0}, "mean_difference": -0.567, "mean_absolute_difference_as_percent_of_the_mean_size": 11.1, "mean_absolute_difference_in_changes_between_members_as_percent_of_their_mean_size": 39.0}, "HSE06 against r²SCAN+rVV10": {"on_each_member's_sign": {"agree": 3, "disagree": 0}, "on_each_pair's_order": {"agree": 3, "disagree": 0}, "mean_difference": -3.97, "mean_absolute_difference_as_percent_of_the_mean_size": 9.9, "mean_absolute_difference_in_changes_between_members_as_percent_of_their_mean_size": 15.3}}}, {"quantity": "the barrier to uniform reversal across the cation planes, in meV per formula unit", "methods_and_checks": ["DFT, from structures that the learned potential PET-MAD proposed. Each semilocal functional has its own relaxations, and any other method is a single point on those of r²SCAN+rVV10. A barrier is its top over the starting state, so it leaves out the larger climb from any lower structure on the way. Barriers have no measured values. The nearest checks against measurements follow, for r²SCAN+rVV10. The steepest slope of a uniform reversal's energy against its polarisation, on the route where it's least, against the coercive fields along c of (111) HfO2 films with Ce, Y or Zr: 7.7 times as large on 5 values (mark 50%). This missed our marks. Films switch by nuclei and moving walls."], "members": [{"member": "Si", "note": "No value, as the reversed state relaxed to a structure nearer to the tetragonal phase."}, {"member": "Ge", "r²SCAN+rVV10": 175.3, "r²SCAN": 193.9, "PBEsol": 170.1, "LDA": 161.5, "HSE06": 214.2}, {"member": "Ce", "r²SCAN+rVV10": 144.7, "r²SCAN": 157.5, "PBEsol": 148.4, "LDA": 145.8, "HSE06": 176.9}, {"member": "Ti", "r²SCAN+rVV10": 130.4, "r²SCAN": 145.8, "PBEsol": 132.0, "LDA": 127.0, "HSE06": 162.5}], "agreement": {"margin": 2.0, "all methods": {"on_each_member's_sign": {"agree": 3, "disagree": 0}, "on_each_pair's_order": {"agree": 3, "disagree": 0}}, "r²SCAN against r²SCAN+rVV10": {"on_each_member's_sign": {"agree": 3, "disagree": 0}, "on_each_pair's_order": {"agree": 3, "disagree": 0}, "mean_difference": 15.6, "mean_absolute_difference_as_percent_of_the_mean_size": 10.4, "mean_absolute_difference_in_changes_between_members_as_percent_of_their_mean_size": 12.9}, "PBEsol against r²SCAN+rVV10": {"on_each_member's_sign": {"agree": 3, "disagree": 0}, "on_each_pair's_order": {"agree": 3, "disagree": 0}, "mean_difference": 0.0333, "mean_absolute_difference_as_percent_of_the_mean_size": 2.3, "mean_absolute_difference_in_changes_between_members_as_percent_of_their_mean_size": 19.8}, "LDA against r²SCAN+rVV10": {"on_each_member's_sign": {"agree": 3, "disagree": 0}, "on_each_pair's_order": {"agree": 3, "disagree": 0}, "mean_difference": -5.37, "mean_absolute_difference_as_percent_of_the_mean_size": 4.1, "mean_absolute_difference_in_changes_between_members_as_percent_of_their_mean_size": 33.2}, "HSE06 against r²SCAN+rVV10": {"on_each_member's_sign": {"agree": 3, "disagree": 0}, "on_each_pair's_order": {"agree": 3, "disagree": 0}, "mean_difference": 34.4, "mean_absolute_difference_as_percent_of_the_mean_size": 22.9, "mean_absolute_difference_in_changes_between_members_as_percent_of_their_mean_size": 15.1}}}, {"quantity": "the barrier on the lowest free path found, in meV per formula unit", "methods_and_checks": ["DFT, from structures that the learned potential PET-MAD proposed. Each semilocal functional has its own relaxations, and any other method is a single point on those of r²SCAN+rVV10. A barrier is its top over the starting state, so it leaves out the larger climb from any lower structure on the way. On a free path the rows of atoms needn't reverse in step, so its barrier depends on the cell's size. The main method is r²SCAN+rVV10. The other methods have only the saddle that is highest in the main one. Barriers have no measured values. The nearest checks against measurements follow, for r²SCAN+rVV10. The steepest slope of a uniform reversal's energy against its polarisation, on the route where it's least, against the coercive fields along c of (111) HfO2 films with Ce, Y or Zr: 7.7 times as large on 5 values (mark 50%). This missed our marks. Films switch by nuclei and moving walls."], "members": [{"member": "Si", "note": "No value, for a reason that its own record gives."}, {"member": "Ge", "note": "No value, for a reason that its own record gives."}, {"member": "Ce", "note": "Its own record lists a doubt. The free path's top lies at 1.87 eV a cell in PET-MAD and 1.28 in r²SCAN+rVV10, where an atom has moved 0.56 Å from the path. So the search is a poor guide here, and it wasn't tested that this saddle still joins the two states.", "r²SCAN": 40.5, "PBEsol": 36.5, "LDA": 31.8, "HSE06": 39.5}, {"member": "Ti", "note": "Its own record lists a doubt. The free path's top lies at 1.23 eV a cell in PET-MAD and 1.04 in r²SCAN+rVV10, where an atom has moved 0.60 Å from the path. So the search is a poor guide here, and it wasn't tested that this saddle still joins the two states.", "r²SCAN": 29.4, "PBEsol": 32.8, "LDA": 35.0, "HSE06": 25.7}]}, {"quantity": "the polarisation that reverses by the tetragonal structure, in μC/cm²", "methods_and_checks": ["DFT, from structures that the learned potential PET-MAD proposed. Each semilocal functional has its own relaxations, and any other method is a single point on those of r²SCAN+rVV10. The nearest checks against measurements follow, for r²SCAN+rVV10. The polarisation by the tetragonal route, against spontaneous ones inferred from Y-doped HfO2 films: 12% off on 3 values (mark 20%). This met our marks. That polarisation, against √3 times the remanent one of (111) HfO2 films with Ce, Y or Zr: 2.1 times as large on 5 values (mark 20%); the changes are 46% off; 2 of 2 go the right way. This missed our marks. A remanent value counts only the part of a film that is polar and switches."], "members": [{"member": "Si", "note": "No value, as the reversed state relaxed to a structure nearer to the tetragonal phase."}, {"member": "Ge", "r²SCAN+rVV10": 39.8, "r²SCAN": 36.8, "PBEsol": 41.7, "LDA": 44.9}, {"member": "Ce", "r²SCAN+rVV10": 50.0, "r²SCAN": 47.9, "PBEsol": 50.1, "LDA": 51.9}, {"member": "Ti", "r²SCAN+rVV10": 51.7, "r²SCAN": 47.8, "PBEsol": 52.6, "LDA": 56.9}], "agreement": {"margin": 0.3, "all methods": {"on_each_member's_sign": {"agree": 3, "disagree": 0}, "on_each_pair's_order": {"agree": 2, "disagree": 0, "too_close_to_tell": 1}}, "r²SCAN against r²SCAN+rVV10": {"on_each_member's_sign": {"agree": 3, "disagree": 0}, "on_each_pair's_order": {"agree": 2, "disagree": 0, "too_close_to_tell": 1}, "mean_difference": -3.0, "mean_absolute_difference_as_percent_of_the_mean_size": 6.4, "mean_absolute_difference_in_changes_between_members_as_percent_of_their_mean_size": 15.1}, "PBEsol against r²SCAN+rVV10": {"on_each_member's_sign": {"agree": 3, "disagree": 0}, "on_each_pair's_order": {"agree": 3, "disagree": 0}, "mean_difference": 0.967, "mean_absolute_difference_as_percent_of_the_mean_size": 2.0, "mean_absolute_difference_in_changes_between_members_as_percent_of_their_mean_size": 15.1}, "LDA against r²SCAN+rVV10": {"on_each_member's_sign": {"agree": 3, "disagree": 0}, "on_each_pair's_order": {"agree": 3, "disagree": 0}, "mean_difference": 4.07, "mean_absolute_difference_as_percent_of_the_mean_size": 8.6, "mean_absolute_difference_in_changes_between_members_as_percent_of_their_mean_size": 27.7}}}, {"quantity": "the polarisation that reverses across the cation planes, in μC/cm²", "methods_and_checks": ["DFT, from structures that the learned potential PET-MAD proposed. Each semilocal functional has its own relaxations, and any other method is a single point on those of r²SCAN+rVV10. The nearest checks against measurements follow, for r²SCAN+rVV10. The polarisation by the tetragonal route, against spontaneous ones inferred from Y-doped HfO2 films: 12% off on 3 values (mark 20%). This met our marks. That polarisation, against √3 times the remanent one of (111) HfO2 films with Ce, Y or Zr: 2.1 times as large on 5 values (mark 20%); the changes are 46% off; 2 of 2 go the right way. This missed our marks. A remanent value counts only the part of a film that is polar and switches."], "members": [{"member": "Si", "note": "No value, as the reversed state relaxed to a structure nearer to the tetragonal phase."}, {"member": "Ge", "r²SCAN+rVV10": 82.5, "r²SCAN": 84.6, "PBEsol": 81.0, "LDA": 80.2}, {"member": "Ce", "r²SCAN+rVV10": 69.8, "r²SCAN": 71.1, "PBEsol": 70.0, "LDA": 70.2}, {"member": "Ti", "r²SCAN+rVV10": 71.3, "r²SCAN": 74.9, "PBEsol": 70.7, "LDA": 68.1}], "agreement": {"margin": 0.3, "all methods": {"on_each_member's_sign": {"agree": 3, "disagree": 0}, "on_each_pair's_order": {"agree": 2, "disagree": 1}}, "r²SCAN against r²SCAN+rVV10": {"on_each_member's_sign": {"agree": 3, "disagree": 0}, "on_each_pair's_order": {"agree": 3, "disagree": 0}, "mean_difference": 2.33, "mean_absolute_difference_as_percent_of_the_mean_size": 3.1, "mean_absolute_difference_in_changes_between_members_as_percent_of_their_mean_size": 18.1}, "PBEsol against r²SCAN+rVV10": {"on_each_member's_sign": {"agree": 3, "disagree": 0}, "on_each_pair's_order": {"agree": 3, "disagree": 0}, "mean_difference": -0.633, "mean_absolute_difference_as_percent_of_the_mean_size": 1.0, "mean_absolute_difference_in_changes_between_members_as_percent_of_their_mean_size": 13.4}, "LDA against r²SCAN+rVV10": {"on_each_member's_sign": {"agree": 3, "disagree": 0}, "on_each_pair's_order": {"agree": 2, "disagree": 1}, "mean_difference": -1.7, "mean_absolute_difference_as_percent_of_the_mean_size": 2.6, "mean_absolute_difference_in_changes_between_members_as_percent_of_their_mean_size": 28.3}}}]}